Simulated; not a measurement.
{"material": "amorphous Ti₀.₉B₀.₁O₁.₄₂N₀.₃₅ on GaN", "family": "amorphous insulators on GaN and silicon carbide", "design": {"channel": "GaN", "host": "Ti", "guest": "B", "share": 0.1, "nitrogen": 0.2}, "what": "one cell of amorphous Ti₀.₉B₀.₁O₁.₄₂N₀.₃₅", "formula": "Ti35B4N14O55", "method": "Quenched from the melt with the learned potential PET-MAD, which also gave the vibrations, and relaxed with its cell in r²SCAN (our DFT code). The gap with vibrations is from one snapshot, so its difference from the gap at rest is noisy. A gap is at Γ. It passes over one filled level for every 20 anions, and up to as many empty ones that are spread over fewer than ten atoms. The optical permittivity is from r²SCAN in VASP.", "check_against_measurements": {"summary": "Barriers for holes were compared with 18 photoemission values from three groups, mostly of simple oxides on GaN. A change of insulator within one group's values was 0.63 eV off, against 1.03 eV for predicting no change, but among the metal oxides alone it was hardly better than predicting no change. Barriers for electrons failed the same check (1.6 eV off, no better than no change), and oxynitrides, the interface's own dipole and the other properties are unchecked.", "properties": {"barrier for holes": {"bar": "missed, with an error in a change of 0.63 eV, where 0.5 was allowed and predicting no change gives 1.03", "least_change_taken_as_resolved": "0.65 eV"}}, "failed": {"barrier for electrons": "an error in a change of 1.63 eV, against a bar of 0.50 and 1.60 for predicting no change"}}, "known_limit": "Against 12 measured cases on GaN and SiC, ten of this method's conduction edges were within about 0.8 eV, as often high as low. MgO's was about 3 eV too low, and that of an oxide of Al and Ti 1.5 eV too high. So a change in the barrier for electrons between insulators was no better than predicting none.", "caveats": ["By our own rule, a cell is partly crystallised if its cations' strongest Bragg peak is over half a perfect crystal's. Glassy ones have 0.15 to 0.4 of it, and some lie between.", "The hybrid's gaps of these glasses can miss those of real films by about 2 eV either way. Silica's is 9.9 eV against a measured 8.9 (Afanas'ev and Stesmans, 2000), and MgO's barriers on GaN are 2.3 eV for holes and 0.1 for electrons, against a measured 1.2 and 2.8 (Supardan and colleagues, 2019)."], "quench_ps": 13.8, "partly_crystallised": false, "gap_ev": {"r2scan": 2.483, "hse06": 3.459, "dielectric_dependent_pbe0": 3.67, "dielectric_dependent_pbe0_with_vibrations": 3.467}, "cations": {"B": {"anions_around": 3.0, "median_bond_angstrom": 1.436}, "Ti": {"anions_around": 5.4, "median_bond_angstrom": 1.956}}, "largest_force_left_ev_angstrom": 0.051, "structure_from_learned_potential": {"lattice_angstrom": [[11.08, 0.0, 0.0], [0.0, 11.08, 0.0], [0.0, 0.0, 11.08]], "sites_fractional": [["N", 0.7201, 0.7005, 0.2298], ["O", 0.1445, 0.862, 0.9923], ["B", 0.3727, 0.4689, 0.9774], ["O", 0.5413, 0.0188, 0.7736], ["O", 0.6399, 0.2498, 0.3677], ["O", 0.3201, 0.4938, 0.624], ["O", 0.4161, 0.3327, 0.499], ["O", 0.7602, 0.1252, 0.5316], ["N", 0.5761, 0.5203, 0.6741], ["Ti", 0.2529, 0.7322, 0.3901], ["N", 0.4202, 0.8832, 0.0397], ["Ti", 0.9234, 0.2072, 0.8998], ["O", 0.0653, 0.0335, 0.36], ["Ti", 0.1512, 0.5677, 0.6287], ["O", 0.3276, 0.2859, 0.7577], ["O", 0.0785, 0.4179, 0.6489], ["O", 0.2867, 0.4205, 0.297], ["Ti", 0.7814, 0.5561, 0.3289], ["Ti", 0.6085, 0.6847, 0.5996], ["O", 0.95, 0.93, 0.5757], ["O", 0.8786, 0.7949, 0.7924], ["O", 0.8215, 0.9368, 0.0772], ["Ti", 0.2348, 0.0354, 0.7338], ["Ti", 0.0496, 0.6748, 0.2468], ["Ti", 0.7551, 0.4259, 0.0108], ["Ti", 0.9977, 0.9284, 0.0473], ["N", 0.9491, 0.0259, 0.8949], ["O", 0.7279, 0.4693, 0.8499], ["Ti", 0.4434, 0.9059, 0.5257], ["O", 0.8983, 0.3305, 0.0244], ["Ti", 0.5123, 0.8562, 0.8042], ["Ti", 0.236, 0.2751, 0.8935], ["Ti", 0.6475, 0.071, 0.3932], ["B", 0.5328, 0.9539, 0.0342], ["Ti", 0.3245, 0.4812, 0.4509], ["O", 0.5645, 0.7834, 0.4588], ["O", 0.4538, 0.4669, 0.8837], ["O", 0.0149, 0.6685, 0.6056], ["O", 0.1117, 0.1357, 0.6804], ["Ti", 0.9484, 0.7624, 0.4959], ["N", 0.0619, 0.5142, 0.1691], ["N", 0.6316, 0.6245, 0.0245], ["Ti", 0.2712, 0.9596, 0.0023], ["Ti", 0.6972, 0.3939, 0.6947], ["O", 0.4497, 0.2856, 0.2195], ["O", 0.92, 0.6322, 0.3735], ["O", 0.1298, 0.9006, 0.737], ["Ti", 0.9565, 0.9324, 0.7439], ["Ti", 0.1425, 0.119, 0.2494], ["O", 0.3464, 0.8743, 0.3812], ["Ti", 0.2701, 0.7762, 0.723], ["O", 0.0569, 0.0564, 0.1119], ["N", 0.2746, 0.3901, 0.0092], ["Ti", 0.7666, 0.0048, 0.9201], ["O", 0.6607, 0.942, 0.2888], ["O", 0.2531, 0.1044, 0.9088], ["O", 0.5389, 0.0395, 0.1189], ["O", 0.8465, 0.3858, 0.3151], ["Ti", 0.4744, 0.7048, 0.0606], ["Ti", 0.2337, 0.5013, 0.1669], ["O", 0.6457, 0.3304, 0.0772], ["O", 0.6201, 0.9111, 0.9576], ["O", 0.4034, 0.6183, 0.4102], ["N", 0.22, 0.6688, 0.2346], ["O", 0.7852, 0.7424, 0.6017], ["O", 0.3777, 0.564, 0.0658], ["Ti", 0.5845, 0.59, 0.852], ["Ti", 0.4018, 0.225, 0.3645], ["N", 0.5734, 0.013, 0.5383], ["O", 0.2028, 0.6412, 0.775], ["O", 0.8264, 0.1157, 0.3289], ["O", 0.8741, 0.2607, 0.7503], ["O", 0.3329, 0.9058, 0.8279], ["Ti", 0.0172, 0.2687, 0.656], ["O", 0.177, 0.5552, 0.4574], ["Ti", 0.5957, 0.3457, 0.232], ["B", 0.7192, 0.6226, 0.1208], ["O", 0.0741, 0.2775, 0.8652], ["Ti", 0.7906, 0.8594, 0.2301], ["N", 0.458, 0.7899, 0.6566], ["Ti", 0.4301, 0.9424, 0.2229], ["O", 0.8685, 0.8817, 0.3762], ["O", 0.6821, 0.596, 0.4525], ["N", 0.4833, 0.7693, 0.2183], ["O", 0.2516, 0.1822, 0.3589], ["Ti", 0.9603, 0.385, 0.1798], ["O", 0.7888, 0.387, 0.5541], ["O", 0.0621, 0.2639, 0.2169], ["Ti", 0.9233, 0.0404, 0.4369], ["O", 0.9719, 0.7938, 0.1614], ["O", 0.9641, 0.218, 0.5026], ["O", 0.4578, 0.7054, 0.885], ["N", 0.8076, 0.5268, 0.1346], ["Ti", 0.4405, 0.376, 0.6746], ["O", 0.2786, 0.0162, 0.1714], ["N", 0.5866, 0.2712, 0.6877], ["B", 0.7792, 0.7594, 0.7247], ["O", 0.2417, 0.7414, 0.5697], ["O", 0.0879, 0.7773, 0.3945], ["Ti", 0.5545, 0.672, 0.3334], ["O", 0.7588, 0.1592, 0.9399], ["O", 0.5863, 0.5018, 0.274], ["N", 0.659, 0.736, 0.7699], ["Ti", 0.6437, 0.0954, 0.6693], ["O", 0.4728, 0.0741, 0.3437], ["O", 0.7775, 0.0033, 0.7457], ["Ti", 0.8095, 0.2724, 0.4426], ["O", 0.325, 0.0054, 0.6066]]}, "structure_after_r2scan": {"lattice_angstrom": [[11.177, 0.196, 0.198], [0.196, 10.817, 0.029], [0.198, 0.029, 11.257]], "sites_fractional": [["N", 0.7201, 0.704, 0.2255], ["O", 0.1487, 0.8568, 0.9966], ["B", 0.3823, 0.4678, 0.9911], ["O", 0.5352, 0.0159, 0.7663], ["O", 0.6446, 0.2562, 0.3694], ["O", 0.3255, 0.4966, 0.6192], ["O", 0.4122, 0.3228, 0.4957], ["O", 0.7597, 0.1173, 0.5261], ["N", 0.5737, 0.5154, 0.675], ["Ti", 0.2487, 0.7382, 0.3936], ["N", 0.4227, 0.8861, 0.0389], ["Ti", 0.937, 0.2057, 0.9006], ["O", 0.0598, 0.0222, 0.3481], ["Ti", 0.1513, 0.5698, 0.6304], ["O", 0.3325, 0.293, 0.7596], ["O", 0.0831, 0.416, 0.6451], ["O", 0.2884, 0.4111, 0.3046], ["Ti", 0.7827, 0.5597, 0.3256], ["Ti", 0.6054, 0.681, 0.5998], ["O", 0.9483, 0.9271, 0.5749], ["O", 0.8706, 0.7862, 0.7864], ["O", 0.821, 0.9367, 0.0747], ["Ti", 0.2278, 0.0367, 0.7395], ["Ti", 0.0528, 0.6794, 0.253], ["Ti", 0.7576, 0.4249, 0.0093], ["Ti", 0.9999, 0.9289, 0.0445], ["N", 0.951, 0.0195, 0.891], ["O", 0.7261, 0.4618, 0.8481], ["Ti", 0.4408, 0.9109, 0.5244], ["O", 0.9018, 0.3314, 0.0258], ["Ti", 0.5074, 0.8537, 0.8009], ["Ti", 0.242, 0.2816, 0.8998], ["Ti", 0.648, 0.0757, 0.391], ["B", 0.5316, 0.959, 0.0315], ["Ti", 0.3255, 0.4833, 0.4508], ["O", 0.5622, 0.7833, 0.4608], ["O", 0.4662, 0.4631, 0.9009], ["O", 0.0121, 0.6665, 0.6082], ["O", 0.1098, 0.148, 0.6869], ["Ti", 0.9407, 0.7574, 0.4982], ["N", 0.0672, 0.5179, 0.1748], ["N", 0.6373, 0.6229, 0.0245], ["Ti", 0.2711, 0.9579, 0.0017], ["Ti", 0.6977, 0.3897, 0.6945], ["O", 0.4555, 0.2852, 0.2175], ["O", 0.9179, 0.6322, 0.3735], ["O", 0.1258, 0.9023, 0.7373], ["Ti", 0.9475, 0.926, 0.741], ["Ti", 0.1371, 0.1157, 0.244], ["O", 0.3437, 0.8788, 0.3856], ["Ti", 0.2662, 0.7759, 0.7217], ["O", 0.055, 0.0617, 0.1012], ["N", 0.2822, 0.3913, 0.019], ["Ti", 0.7685, 0.0107, 0.9237], ["O", 0.663, 0.9492, 0.2836], ["O", 0.256, 0.1053, 0.9085], ["O", 0.5338, 0.0435, 0.1181], ["O", 0.8489, 0.3877, 0.3149], ["Ti", 0.4785, 0.705, 0.0638], ["Ti", 0.2371, 0.4976, 0.1741], ["O", 0.6518, 0.3313, 0.0806], ["O", 0.6197, 0.9217, 0.9512], ["O", 0.4017, 0.622, 0.4071], ["N", 0.222, 0.6699, 0.2404], ["O", 0.7821, 0.7373, 0.599], ["O", 0.3844, 0.5631, 0.0784], ["Ti", 0.5855, 0.5836, 0.8564], ["Ti", 0.3849, 0.228, 0.3565], ["N", 0.5691, 0.0167, 0.5334], ["O", 0.1999, 0.6394, 0.7749], ["O", 0.8265, 0.1167, 0.3261], ["O", 0.8888, 0.2645, 0.7557], ["O", 0.3271, 0.9012, 0.8292], ["Ti", 0.0106, 0.2715, 0.6383], ["O", 0.1785, 0.5574, 0.4598], ["Ti", 0.5966, 0.3459, 0.2329], ["B", 0.7237, 0.6245, 0.1184], ["O", 0.0833, 0.2831, 0.8914], ["Ti", 0.7939, 0.8611, 0.228], ["N", 0.4539, 0.7874, 0.6569], ["Ti", 0.4275, 0.9474, 0.2209], ["O", 0.8603, 0.879, 0.3804], ["O", 0.6807, 0.5921, 0.45], ["N", 0.4852, 0.7746, 0.218], ["O", 0.2395, 0.1761, 0.354], ["Ti", 0.9596, 0.3923, 0.1742], ["O", 0.7984, 0.3813, 0.5596], ["O", 0.0579, 0.2654, 0.2153], ["Ti", 0.9196, 0.033, 0.4323], ["O", 0.9727, 0.8007, 0.1681], ["O", 0.9643, 0.211, 0.4917], ["O", 0.4611, 0.704, 0.8924], ["N", 0.8132, 0.5261, 0.1317], ["Ti", 0.4407, 0.368, 0.6625], ["O", 0.2744, 0.0166, 0.1683], ["N", 0.5913, 0.2654, 0.6844], ["B", 0.7742, 0.7535, 0.7209], ["O", 0.238, 0.7412, 0.5712], ["O", 0.0831, 0.7773, 0.3992], ["Ti", 0.5522, 0.6754, 0.3348], ["O", 0.7683, 0.1684, 0.9416], ["O", 0.5872, 0.5062, 0.2739], ["N", 0.6538, 0.7328, 0.7651], ["Ti", 0.6427, 0.089, 0.6645], ["O", 0.4692, 0.0771, 0.3438], ["O", 0.7777, 0.0073, 0.7486], ["Ti", 0.8109, 0.2719, 0.4385], ["O", 0.3201, 0.0061, 0.6128]]}, "run_times": ["r²SCAN and HSE06 on the channel's crystal in our DFT code (4 atoms): 11 s on 16 vCPUs (Intel Xeon).", "melt, quench and vibrations of the glass with PET-MAD, 6 runs (108 atoms): 2,023 to 2,277 s each on 4 vCPUs (AMD EPYC).", "r²SCAN relaxation of the glass in our DFT code, 6 runs (108 atoms): 264 to 528 s each on 16 vCPUs (Intel Xeon).", "levels of the glass in our DFT code, once with HSE06 and twice with dielectric-dependent PBE0, 6 runs (108 atoms): 403 to 720 s each on 16 vCPUs (Intel Xeon).", "melt and quench of the insulator on the channel with PET-MAD, 10 runs (290 atoms): 807 to 1,918 s each on 16 vCPUs (AMD EPYC, Intel Xeon).", "r²SCAN relaxation of the stack in our DFT code, 10 runs (380 atoms): 521 to 1,030 s each on 16 vCPUs (Intel Xeon)."]}